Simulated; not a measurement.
{"step": "BO* → B* + O*", "face": "MnP-type RhSi(011)", "about": "Part of a survey of atoms and small clusters of C, B, Si and P, some with N or O, which a precursor or co-reactant might leave in the thermal atomic layer deposition of RhSi on itself. The slab was cut from the crystal at rev-vdW-DF2's lattice (a = 5.570, b = 3.107, c = 6.393 Å), and is 7.0 Å thick, with its lowest 50% of atoms held and Si outermost. In rev-vdW-DF2 it had the lowest surface energy of 38 endings of 9 low-index faces that aren't polar, each in its smallest cell, at chemical potentials midway between those of the film's equilibria with its two neighbouring solids. In rev-vdW-DF2's tests of this slab with Cl, CO and an adatom, a finer k-mesh than the energies' moved an energy of adsorption by up to 0.02 eV (1.2%), and more held layers by 0.05 eV (3.8%), where the percentages are of those energies' mean size. The film is taken to be this form of the crystal, though it may grow in another, or be amorphous.", "method": "Plane-wave PAW DFT in our DFT code. rev-vdW-DF2 made the structures and vibrations, from starts that learned potentials proposed, and r²SCAN+rVV10, optB88-vdW and RPBE are single points on those structures. optB88-vdW is close kin to rev-vdW-DF2, so their agreement shows little, and RPBE has no dispersion, so it binds large fragments too weakly. A star marks what is adsorbed. Each fragment is alone in its cell on a clean face, where a film that grows is crowded and rough. Energies are electronic, with no zero-point energy unless they say so. The slab is Rh48Si48, with its lowest 48 atoms held, in a cell of 1.58 nm² by 22.5 Å, with a dipole correction. Its k-mesh is 2×2 shifted for structures and 2×2 shifted for energies, which are extrapolated from a Gaussian smearing of 0.2 eV. Each energy had a search for lower electronic states. rev-vdW-DF2's also tested for a magnet, and the other methods have spin only where it found one. Wavenumbers are with the slab held still, so by the reduced mass the stretch of a bond to one of its atoms is too low, by up to about half where that atom is much the lighter. Reactants and products are each at their lowest found, and apart, from runs that aren't among those timed here. Atoms count as bonded within 1.22 times the sum of their covalent radii plus 0.1 Å, and hollows of different stacking aren't told apart.", "search": "The learned potential PET-MAD began 18 scans and 40 guesses with the bonds half made, and refined the lowest, which it also tried at 24 other places. Another learned potential climbed from 32 copies of the lowest tops. DFT tried 4 of the lowest paths, and a lower one may exist. Moves between sites and conformers are taken to be faster than the step. One calculator jumped between all these structures, which is the likely cause of any warning on its trajectory's energy.", "known_errors": ["Against 15 barriers of small molecules on Ru, Rh, Ir and NiAl, derived from measurements (three are those of functionals that match molecular beams, one of them RPBE), the mean absolute error was 0.41 eV (46% of the mean size) in rev-vdW-DF2, 0.50 (55%) in r²SCAN+rVV10, 0.35 (39%) in optB88-vdW and 0.16 (18%) in RPBE. On average rev-vdW-DF2 put the 7 from the gas 0.56 eV (77%) too low, the 5 splittings on the surface 0.29 eV (31%) too low and the 3 recombinations 0.28 eV (22%) too high. In rev-vdW-DF2, 29 differences between them of over 0.2 eV (0.87 on average) were 58% off, and 86% had the right sign. So rev-vdW-DF2 missed our pass mark (0.2 eV and 25%, with differences under 50% off and 85% right in sign). RPBE met it. Trends between faces are barely tested. No measured case had a halogen, a precursor or a large ligand, or was on Mo or a silicide.", "No measured case had B, Si, P, a bare cluster or a C–C scission, and the error in an energy of formation grows with each atom.", "A random 162 steps were searched again on PET-MAD alone, about three times as hard and from another seed. In rev-vdW-DF2 its top was over 0.1 eV lower (about 14% of a typical barrier) in 24, and that much higher in 11. Only 10 of the lower ones were converged saddles that lead to the products, and those were at most 0.5 eV lower.", "As a test of the program alone, VASP made r²SCAN+rVV10 single points on the same structures for 1099 steps of smaller fragments without spin. Its barriers differed from our DFT code's by a mean 0.004 eV (0.6% of their mean size), and by at most 0.03."], "outcome": "The top is a saddle that was converged on DFT's forces, with a negative curvature along its mode. DFT relaxations from its two sides gave the structures before and after it. Those could stop at 0.05 eV/Å, so either may be a shelf and no true minimum.", "top_above_the_reactants_eV": {"rev-vdW-DF2": 2.55, "r²SCAN+rVV10": 2.79, "optB88-vdW": 2.45, "RPBE": 2.28, "range": "0.51 eV, 20% of their mean size (0.34 eV without RPBE)"}, "reaction_energy_eV": {"rev-vdW-DF2": 2.38, "r²SCAN+rVV10": 2.38, "optB88-vdW": 2.34, "RPBE": 2.33, "range": "0.05 eV, 2% of their mean size (0.04 eV without RPBE)", "signs": "agree"}, "rates": {"about": "By transition-state theory, at kT/h over the highest in free energy of the top and the two sides, with no tunnelling, diffusion or count of equivalent paths. Where two fragments meet, a constant is per site, and is to be multiplied by both coverages. The adsorbate's atoms vibrate harmonically on a rigid slab, with imaginary modes and those under 50 cm⁻¹ raised to that, which understates the entropy of what is loosely bound.", "°C": [200, 300, 400], "forward": {"rev-vdW-DF2_zero_point_change_to_the_top_eV": -0.05, "rev-vdW-DF2_prefactor_over_the_top_at_300_°C_per_s": "9.9e+12", "log10_rate_constant_per_s": {"rev-vdW-DF2": [-13.7, -9.0, -5.7], "r²SCAN+rVV10": [-16.2, -11.1, -7.5], "optB88-vdW": [-12.6, -8.1, -4.9], "RPBE": [-11.4, -7.0, -3.9], "range": [4.8, 4.1, 3.6], "range_without_RPBE": [3.6, 3.0, 2.6]}}, "backward": {"rev-vdW-DF2_zero_point_change_to_the_top_eV": -0.03, "rev-vdW-DF2_prefactor_over_the_top_at_300_°C_per_s": "7.0e+12", "log10_rate_constant_per_s": {"rev-vdW-DF2": [11.3, 11.6, 11.8], "r²SCAN+rVV10": [8.7, 9.5, 10.0], "optB88-vdW": [11.9, 12.1, 12.3], "RPBE": [13.0, 13.1, 13.1], "range": [4.3, 3.6, 3.1], "range_without_RPBE": [3.2, 2.6, 2.3]}}}, "in_rev-vdW-DF2": {"apart": {"BO*": "B to 2 Rh and 1 Si; O to 1 Si", "B*": "B to 2 Rh and 2 Si", "O*": "O to 1 Rh and 1 Si"}, "along_the_path": {"before": {"eV_against_the_top_on_the_structures_mesh": -2.54, "parting_B1–O2_Å": 1.33, "bonded": "B to 2 Rh and 1 Si; O to 1 Si"}, "top": {"eV_against_the_top_on_the_structures_mesh": 0.0, "parting_B1–O2_Å": 2.62, "bonded": "B to 3 Rh and 2 Si; O to 1 Si"}, "after": {"eV_against_the_top_on_the_structures_mesh": -0.03, "parting_B1–O2_Å": 3.05, "bonded": "B to 3 Rh and 2 Si; O to 1 Si"}}, "at_the_top": {"bonds_to_the_slab_Å": {"B1–Si(s)": [2.0, 2.18], "B1–Rh(s)": [2.16, 2.26, 2.3], "O2–Si(s)": [1.57]}, "bader_charge_e": -1.7, "bader_charges_e": {"B1": -0.41, "O2": -1.29}, "work_function_eV": {"clean": 4.84, "with_it": 5.44}, "d_band_centre_of_the_bonded_atoms_when_clean_eV": -2.07, "largest_move_of_a_slab_atom_Å": 0.68, "wavenumbers_cm-1": "90i 135 315 358 559 835", "structure_Å": "B1 0.00 0.00 0.30; O2 1.44 -1.15 2.16; Si(s) -0.39 -0.05 -1.66; Rh(s) 1.67 1.01 -0.63; Rh(s) -0.89 2.03 -0.31; Rh(s) -0.46 -2.10 -0.38; Si(s) 1.71 -1.32 0.62"}}, "notes": ["In RPBE the top lies below the reactants or the products, so the barrier is only the rise to the higher of those."], "run_times": ["a search for a fragment's poses with the learned potential PET-MAD (98 atoms): 162 s on 16 vCPUs (AMD EPYC).", "a search for a step's saddles with the learned potential PET-MAD (98 atoms): 622 s on 16 vCPUs (AMD EPYC).", "rev-vdW-DF2 search for a saddle and its ends in our DFT code, with the learned potential PET-MAD choosing the steps, 2 runs (98 atoms): 586 to 1,532 s each on 16 vCPUs (Intel Xeon).", "rev-vdW-DF2 relaxation of a slab in our DFT code (96 atoms): 34 s on 16 vCPUs (AMD EPYC).", "rev-vdW-DF2 single point on a slab in our DFT code, with a search for lower electronic states, 3 runs (96 to 98 atoms): 20 to 262 s each on 16 vCPUs (AMD EPYC).", "r²SCAN+rVV10 single point on a slab in our DFT code, with a search for lower electronic states, 2 runs (96 to 98 atoms): 98 to 146 s each on 16 vCPUs (AMD EPYC).", "optB88-vdW single point on a slab in our DFT code, with a search for lower electronic states, 2 runs (96 to 98 atoms): 34 to 78 s each on 16 vCPUs (AMD EPYC, Intel Xeon).", "RPBE single point on a slab in our DFT code, with a search for lower electronic states, 2 runs (96 to 98 atoms): 19 to 32 s each on 16 vCPUs (AMD EPYC).", "searches for saddles and their ends with a learned potential, and not DFT (98 atoms): 13 s on one shared H100.", "rev-vdW-DF2 force constants of an adsorbate by finite differences in our DFT code (98 atoms): 429 s on 16 vCPUs (Intel Xeon)."]}